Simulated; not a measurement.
{"formula": "Mg4B6O12S", "space_group": "I-43m", "property": "band gap", "method": {"name": "HSE06, without phonons or spin–orbit coupling, but for the values that name the coupling", "program": "dft"}, "structure": {"cell": {"a": 7.682}, "sites": [["Mg", "8c", 0.1803, 0.1803, 0.1803], ["B", "12d", 0.25, 0.5, 0], ["O", "24g", 0.1451, 0.1451, 0.4303], ["S", "2a", 0, 0, 0]], "relaxed_in": "r²SCAN", "starting_structure": "a guess, made by putting other elements into another crystal's structure, and relaxing or resizing it with learned potentials"}, "values": {"band_gap_eV": 7.29, "gap_type": "direct", "valence_top_at": "Γ", "conduction_bottom_at": "Γ", "least_direct_gap_eV": 7.29, "band_gap_with_spin_orbit_eV": 7.28}, "ground_state": {"method": "r²SCAN", "program": "dft", "energy_above_hull_meV_per_atom": 0, "band_gap_eV": 6.44, "magnetic_order": "none"}, "notes_on_the_results": {"notes": ["The gap with spin–orbit coupling is HSE06's, less the 0.01 eV that the coupling takes from the gap in r²SCAN on this structure."], "on_the_method": {"known_error": "In our tests on 19 crystals other than halides to which it gave over 6 eV, HSE06 missed the measured gap, mostly an edge of absorption, by 0.65 eV on average, and was usually too narrow."}}, "run_times": {"this_property": ["HSE06 single point with band energies (23 atoms, 3×3×3 k-mesh, bands at 3 k-points): 22 s on 16 vCPUs (AMD EPYC).", "r²SCAN+SOC single point with band energies (23 atoms, 4×4×4 k-mesh, with a search for the band edges over many further k-points): 30 s on 16 vCPUs (AMD EPYC).", "Together these used 14 vCPU-minutes.", "Of these, the runs added for a study of the band edges with spin–orbit coupling (methods run: r²SCAN+SOC) used 8.0 vCPU-minutes.", "A calculation may also rest on runs that weren't added for it."]}}